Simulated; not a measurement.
{"formula": "KSrLaCl6", "space_group": "P-31c", "property": "spin–orbit splittings at the band edges", "method": {"name": "r²SCAN with spin–orbit coupling", "program": "dft", "known_error": "In our tests on 11 semiconductors with no atom heavier than tellurium, r²SCAN's split-off energies were typically 5% under the measured ones (in Carrier and Wei, arXiv:cond-mat/0403409), while its gaps are usually too narrow, and its spin splittings have had only one test against measurement (Sakano et al., arXiv:1205.3005)."}, "notes": ["The bands, and so the gap, were made self-consistent with spin–orbit coupling, with no atom moved.", "The crystal has an inversion, which with time reversal keeps every level twofold, so no band's spins are split.", "Coordinates of k are in the reciprocal axes of the conventional cell.", "The remaining notes are on the crystal's structure and ground state.", "The gap of a halide in r²SCAN+rVV10 is typically 25 to 35% too narrow, by our tests."], "structure": {"cell": {"a": 7.485, "c": 12.389}, "sites": [["K", "2b", 0, 0, 0], ["Sr", "2c", "1/3", "2/3", 0.25], ["La", "2d", "2/3", "1/3", 0.25], ["Cl", "12i", 0.0091, 0.3635, 0.628]], "relaxed_in": "r²SCAN+rVV10", "starting_structure": "a calculated one from the Alexandria database"}, "values": {"r²SCAN_gap_without_the_coupling_eV": 5.18, "r²SCAN_gap_with_the_coupling_eV": 5.11, "valence_top_at": "Γ", "conduction_bottom_at": "near k = (0.25, 0.08, 0.5)", "valence_spin_splitting_meV": 0, "valence_spin_splitting_coefficient_α_eV_Å": 0, "conduction_spin_splitting_meV": 0, "conduction_spin_splitting_coefficient_α_eV_Å": 0}, "ground_state": {"method": "r²SCAN+rVV10", "program": "dft", "energy_above_hull_meV_per_atom": 101, "magnetic_order": "none"}, "notes_on_the_results": {"notes": ["Without the coupling, neither edge is a threefold level that lies clear of the other bands, so no split-off energy is given."]}, "run_times": {"this_property": ["r²SCAN single point, 2 runs (18 atoms): 17 s (18 k-points) and 20 s (75 k-points) on 4 vCPUs (Intel Xeon).", "r²SCAN single point with band energies, 2 runs (18 atoms, 18 k-points): 10 s (bands at 25 k-points) and 19 s (bands at 22 k-points) on 16 vCPUs (Intel Xeon).", "r²SCAN+SOC single point with band energies (18 atoms, 18 k-points, with a search for the band edges over many further k-points): 22 s on 16 vCPUs (Intel Xeon).", "Together these used 16 vCPU-minutes."]}}